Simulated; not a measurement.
{"formula": "NaRuO4", "space_group": "I4_1/a", "property": "relaxed structure and formation energy", "method": {"name": "r²SCAN", "program": "dft", "known_error": "On oxides and halides in our tests, it missed measured formation enthalpies by 0.07 eV per atom and volumes by 1% on average. Its competing phases and elements may have used any of our builds. Put on one zero, their energies agreed within 0.13 meV per atom in nine of ten, but about one magnetic run in fifty ended in another state."}, "notes": ["A learned potential took the relaxation's first steps, and DFT finished it. No distortion of lower symmetry was looked for, except any that an order of spins or orbitals brings, so the crystal may be unstable against one.", "The hull is built from a list of measured and predicted phases of these elements, in the same method. Most of those were relaxed by a learned potential and then loosely by DFT, which in a few left the potential's cell as it was.", "In our tests the cohesive energies of 22 transition metals missed by 0.4 eV per atom on average, and a compound carries its elements' errors in proportion.", "The formation energy is relative to bcc Na, hcp Ru and O₂ molecules.", "Our list of phases has no other structure of this formula, so none was compared.", "The calculation leaves out spin–orbit coupling, which is strong on Ru, and can change or remove the moments, and with them the order and any gap.", "r²SCAN can choose the wrong magnetic order, or give one to a crystal that really has none."], "caution": "Some of these results are doubtful; see the notes after them.", "values": {"formation_energy_eV_per_atom": -1.168, "energy_above_hull_meV_per_atom": 11, "cohesive_energy_eV_per_atom": 4.29, "band_gap_eV": 0.08, "gap_is_direct": false, "least_direct_gap_eV": 0.47, "density_g_per_cm3": 3.88, "volume_Å3_per_atom": 13.43, "magnetic_order": "antiferromagnetic", "kind_of_order_is_decided_in_this_method": true, "net_moment_μB_per_formula_unit": 0.0, "dimensions_of_bonding": 3, "is_polar": false, "nearest_neighbours_Å": {"Ru–O": 1.73, "Na–O": 2.48}, "neighbours": {"Na": "8 O (4 at 2.48 and 4 at 2.56 Å) [NaO₈ triangular dodecahedron]", "Ru": "4 O at 1.73 Å [RuO₄ tetrahedron, angles 106 to 116°]", "O": "1 Ru at 1.73 Å and 2 Na at 2.48 and 2.56 Å"}, "shortest_distances_of_other_pairs_Å": {"Na–Ru": 3.69, "Na–Na": 3.94, "Ru–Ru": 3.94}, "lowest_mixture_of_other_formulas": [{"formula": "NaRuO3", "space_group": "R-3", "share_of_atoms": 0.833, "formation_energy_eV_per_atom": -1.409, "structure_is_from": "our own calculations"}, {"formula": "O2", "space_group": "C2/m", "share_of_atoms": 0.167, "formation_energy_eV_per_atom": -0.028, "structure_is_from": "the Materials Project"}], "energy_above_that_mixture_meV_per_atom": 11}, "structure": {"origin_choice": 2, "cell": {"a": 5.221, "c": 11.826}, "sites": [["Na", "4a", 0, 0.25, 0.125], ["Ru", "4b", 0, 0.25, 0.625], ["O", "16f", 0.1442, 0.0099, 0.7027]], "relaxed_in": "r²SCAN", "before_relaxation": {"source": "a calculated one from the Alexandria database", "space_group": "I4_1/a", "origin_choice": 2, "cell": {"a": 5.365, "c": 11.998}, "sites": [["Na", "4a", 0, 0.25, 0.125], ["Ru", "4b", 0, 0.25, 0.625], ["O", "16f", 0.1314, 0.0113, 0.7059]]}}, "notes_on_the_results": {"notes": ["Through its 8 O, Na shares edges with 4 Na, and corners with 8 Ru. Through its 4 O, Ru shares corners with 8 Na.", "The relaxed crystal is itself among the listed phases, one built by analogy.", "The starting structure's symmetry leaves electrons in a partly filled degenerate level, so strains that split it were tried too, and led to this state.", "The band gap is indirect, from the zone-boundary point k = (0.5, 0.5, 0) to Γ. The least direct gap lies at a point near k = (0.24, 0.18, 0.02). Here k is in the reciprocal axes of the conventional cell.", "Without a U, the gap in r²SCAN of a compound with moments on an open d shell can be several times too narrow."]}, "run_times": {"relaxation_and_ground_state": ["The learned potential PET-MAD, first guess at the structure, which DFT may not use (12 atoms): 14 s on 4 vCPUs (AMD EPYC).", "r²SCAN single point, 10 runs (12 atoms): from 9 s (200 k-points, light settings) to 29 s (128 k-points, spin-polarised, light settings) on 4 vCPUs (Intel Xeon), summing to 3.1 min.", "r²SCAN single point, 7 runs (spin-polarised): from 7 s (24 atoms, 100 k-points, light settings) to 33 s (24 atoms, 128 k-points, light settings) on 16 vCPUs, summing to 2.2 min.", "r²SCAN relaxation, 5 runs (12 atoms, spin-polarised): from 9 s (245 k-points, 5 steps) to 48 s (245 k-points, 7 steps) on 16 vCPUs, summing to 2.1 min.", "r²SCAN single point with band energies, 2 runs (12 atoms, 637 k-points, spin-polarised): 25 s (bands at 429 k-points) and 63 s (bands at 65 k-points) on 16 vCPUs.", "Together these used 1.8 vCPU-hours."]}}